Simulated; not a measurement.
{"formula": "Sr3Mn2RuO9", "space_group": "P-3m1", "property": "electric field gradients and quadrupole couplings", "method": {"name": "r²SCAN+U (U = 1.7 eV on Mn)", "program": "dft", "known_error": "In our tests on 74 crystals, none a known magnet or with a U, 83 quadrupole couplings lay typically 10% from the measured ones, but small ones can be far off, and in four salts with nearly degenerate d orbitals Fe's Mössbauer splittings were mostly 1.6 to 3 times too large."}, "notes": ["The gradients are for atoms at rest. Vzz is the tensor's principal value of largest size. A coupling is the size of eQVzz/h, for the isotope's tabulated quadrupole moment Q (Stone, IAEA, INDC(NDS)-0833, 2021). A site's number counts its element's sites in the structure's order.", "The gradients are those of the magnetic state, whose order, uneven filling of the orbitals or slight distortion can give a site a gradient or an asymmetry that the structure's symmetry forbids. Where it makes a site's atoms differ, the largest is given. An NQR line leaves out the hyperfine field of that order, which would split it.", "The remaining notes are on the crystal's structure and ground state.", "r²SCAN+U can choose the wrong magnetic order, or give one to a crystal that really has none."], "caution": "Some of these results are doubtful; see the notes after them.", "values": {"sites": {"Sr1": {"Vzz_1e21_V_per_m2": 1.7, "asymmetry": 0.0, "isotope": "87Sr", "quadrupole_coupling_size_MHz": 12.5, "highest_NQR_line_MHz": 2.09}, "Sr2": {"Vzz_1e21_V_per_m2": -0.76, "asymmetry": 0.0, "isotope": "87Sr", "quadrupole_coupling_size_MHz": 5.61, "highest_NQR_line_MHz": 0.934}, "Mn": {"Vzz_1e21_V_per_m2": -0.02}, "Ru": {"Vzz_1e21_V_per_m2": -0.04}, "O1": {"Vzz_1e21_V_per_m2": 12.1, "asymmetry": 0.01, "isotope": "17O", "quadrupole_coupling_size_MHz": 7.49, "highest_NQR_line_MHz": 2.25}, "O2": {"Vzz_1e21_V_per_m2": 10.2, "asymmetry": 0.0, "isotope": "17O", "quadrupole_coupling_size_MHz": 6.31, "highest_NQR_line_MHz": 1.89}}}, "structure": {"cell": {"a": 5.481, "c": 6.716}, "sites": [["Sr", "1a", 0, 0, 0], ["Sr", "2d", "1/3", "2/3", 0.3273], ["Mn", "2d", "1/3", "2/3", 0.8386], ["Ru", "1b", 0, 0, 0.5], ["O", "3e", 0.5, 0, 0], ["O", "6i", 0.1668, 0.8332, 0.6668]], "relaxed_in": "r²SCAN+U (U = 1.7 eV on Mn)", "starting_structure": "a calculated one from the Alexandria database"}, "ground_state": {"method": "r²SCAN+U", "program": "dft", "energy_above_hull_meV_per_atom": 11, "magnetic_order": "ferrimagnetic"}, "notes_on_the_results": {"notes": ["At Mn, a coarser mesh of k-points changes the gradient by 54%.", "By Löwdin's projections, Mn's d orbitals hold 5.01 electrons, and dxy + dx²−y² − (dxz + dyz)/2 − dz² is 0.00, with z along the axis of Vzz. These counts move charge from anions to cations, so they compare only between sites with like neighbours, and to about 0.03 electron. A positive imbalance makes Vzz more positive, but uneven p orbitals, which aren't counted, often outweigh it.", "At Sr1, Sr2, Ru, O1 and O2, a coarser mesh of k-points may change the gradient by up to a quarter, or by 0.04 × 10²¹ V/m² where it is small.", "At Mn the asymmetry comes out as 0.00, with Vzz along c, and 55Mn's coupling and highest NQR line as 0.152 and 0.045 MHz. Only Vzz is given as a value, and it shows only that the gradient is near zero, since in a metal so small a one may be mostly the k-mesh's noise.", "At Ru the asymmetry comes out as 0.00, and 101Ru's coupling and highest NQR line as 0.401 and 0.12 MHz. Only Vzz is given as a value, and it shows only that the gradient is near zero, since in a metal so small a one may be mostly the k-mesh's noise.", "The remaining notes are on the crystal's structure and ground state.", "The Mn ions lie on a symmetry axis and, by a rough count from the net moment, may have their d level partly filled, and no run started from a Jahn–Teller distortion that alternates from ion to ion. So r²SCAN+U could have missed a gap that needs such a distortion, or an order of the orbitals or charges.", "The electrons with a U may settle in several states, and this is the lowest that a search found in this cell.", "The crystal comes out as a metal with its U, which suits insulators: a U favours moments, and an order of charges or orbitals that would open a gap can be missed.", "The ground state leaves out spin–orbit coupling, which is strong on Ru, and can change or remove the moments, and with them the order and any gap."]}, "run_times": {"this_property": ["r²SCAN+U single point with electric field gradients, 2 runs (15 atoms, spin-polarised): 19 s (486 k-points) and 51 s (1,152 k-points) on 16 vCPUs (AMD EPYC).", "r²SCAN+U single point (15 atoms, 486 k-points, spin-polarised): 25 s on 16 vCPUs (AMD EPYC).", "Together these used 25 vCPU-minutes."]}}